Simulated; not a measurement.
{"formula": "Hg3BeS4", "space_group": "I-42m", "property": "surface energy and band edges", "of": {"face": "(1 1 0)", "terminations": ["half a plane of S, with 2 Hg at 0.27 Å beneath it as cut", "half a plane of S, with HgBeS2 at 1.73 Å beneath it as cut"]}, "method": {"name": "r²SCAN on a slab", "program": "dft"}, "notes": ["The cut leaves half of one plane on each side, and a face that ends in a whole plane can have very different values.", "The cut breaks 10.0 Hg–S (2.56 to 2.58 Å) and 1.1 Be–S (2.13 Å) bonds per nm², for the two new faces together.", "The slab's two sides differ, so its energy and stress are their means, and any pair of numbers is in the order of the terminations.", "The slab is bare and stoichiometric. A learned potential (PET-OMat) chose its cut.", "The values leave out spin–orbit coupling."], "caution": "Some of these results are doubtful; see the notes after them.", "values": {"mean_surface_energy_J_per_m2": null, "ionisation_energy_eV": null, "electron_affinity_eV": null}, "structure": {"cell": {"a": 5.661, "c": 11.19}, "sites": [["Hg", "2a", 0, 0, 0], ["Hg", "4d", 0, 0.5, 0.25], ["Be", "2b", 0, 0, 0.5], ["S", "8i", 0.2164, 0.2164, 0.39]], "relaxed_in": "r²SCAN", "starting_structure": "a calculated one from the Open Quantum Materials Database", "slab": {"atoms": 80, "thickness_A": 20.0, "surface_cell": {"a": 6.88, "b": 13.25, "gamma": 100.6}}}, "ground_state": {"method": "r²SCAN", "program": "dft", "energy_above_hull_meV_per_atom": 50, "magnetic_order": "none"}, "notes_on_the_results": {"notes": ["As cut, the slab has an electric field inside, from a polar cut or from charge that passes between its sides, and it wasn't relaxed. Another termination of this face needn't have one. Such a field tilts a slab's levels, and makes its energy depend on its thickness. So its figures are unreliable, and none is given as a value.", "The remaining notes are on the crystal's structure and ground state.", "Without spin–orbit coupling, a narrow gap in r²SCAN of a compound of Sb, Te, Hg or Tl can be too wide as well as too narrow."], "on_the_method": {"known_error": "None applies, since it gives no value."}}, "run_times": {"this_property": ["The learned potential PET-OMat, first guess at the structure, which DFT may not use (8 atoms): 10 s on 4 vCPUs (AMD EPYC).", "The learned potential PET-OMat, screening and relaxations of candidate slabs, 3 runs (at most 128 atoms): from 64 s (1 face) to 8.1 min (12 faces) on 16 vCPUs, summing to 10 min.", "r²SCAN relaxation in a fixed cell, 2 runs (cell with vacuum): 58 s (24 atoms, 16 k-points, 4 steps) and 2.9 min (48 atoms, 8 k-points, 6 steps) on 4 vCPUs (Intel Xeon 6975P-C).", "r²SCAN relaxation in a fixed cell, 4 runs (cell with vacuum): from 17 s (24 atoms, 16 k-points, 5 steps) to 97 s (72 atoms, 8 k-points, 7 steps) on 16 vCPUs (AMD EPYC), summing to 2.9 min.", "r²SCAN single point, 7 runs: from 11 s (8 atoms, 225 k-points) to 62 s (48 atoms, 10 k-points, cell with vacuum) on 4 vCPUs, summing to 3.5 min.", "r²SCAN single point, 10 runs: from 15 s (24 atoms, 25 k-points, cell with vacuum) to 4.3 min (80 atoms, 40 k-points, cell with vacuum) on 16 vCPUs (AMD EPYC), summing to 11 min.", "r²SCAN single point with band energies, 3 runs (cell with vacuum): from 36 s (32 atoms, 25 k-points, bands at 28 k-points) to 2.4 min (72 atoms, 10 k-points, bands at 18 k-points) on 16 vCPUs (AMD EPYC), summing to 3.6 min.", "r²SCAN single point with band energies, 2 runs (8 atoms, bands at 1 k-point): 6 s (75 k-points) and 11 s (5×5×5 k-mesh) on 4 vCPUs (AMD EPYC).", "HSE06 single point with band energies (8 atoms, 75 k-points, bands at 3 k-points): 21 s on 16 vCPUs (AMD EPYC).", "HSE06 single point, 3 runs (cell with vacuum): from 46 s (24 atoms, 9 k-points) to 3.0 min (48 atoms, 6 k-points) on 16 vCPUs (AMD EPYC), summing to 4.7 min.", "Together these used 9.2 vCPU-hours.", "These runs were for 4 cuts of its faces together."]}}